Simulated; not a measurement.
{"formula": "K2Mo2O7", "space_group": "P-1", "property": "relaxed structure and ground state", "method": {"name": "BLYP", "program": "dft", "in_general": "The crystal is relaxed with density functional theory in a plane-wave PAW code, using BLYP, a GGA functional, with spin. DFT starts from a learned potential's guess (PET-MAD or PET-OMat) where that lies near the starting structure, and from the starting structure too where the guess goes far. A few collinear magnetic orders are tried wherever a moment survives, and the relaxation keeps the starting symmetry unless such an order lowers it. All this is at 0 K, for perfectly ordered crystals, without zero-point energy, spin–orbit coupling, a Hubbard U or long-range dispersion forces."}, "values": {"volume_Å3_per_atom": 17.78, "density_g_per_cm3": 3.24, "formation_energy_eV_per_atom": -2.256, "band_gap_eV": 3.33, "least_direct_gap_eV": 3.36, "magnetic_order": "none"}, "structure": {"cell": {"a": 7.157, "b": 7.52, "c": 7.861, "alpha": 80.79, "beta": 69.55, "gamma": 85.61}, "sites": [["K", "2i", 0.2019, 0.3441, 0.3321], ["K", "2i", 0.2449, 0.8804, 0.0665], ["Mo", "2i", 0.2678, 0.405, 0.7958], ["Mo", "2i", 0.3268, 0.8506, 0.5544], ["O", "2i", -0.0093, 0.5985, 0.1624], ["O", "2i", 0.1351, 0.952, 0.72], ["O", "2i", 0.1993, 0.7248, 0.4604], ["O", "2i", 0.3336, 0.2708, 0.9739], ["O", "2i", 0.355, 0.6386, 0.7595], ["O", "2i", 0.3909, 0.3098, 0.5903], ["O", "2i", 0.429, 0.0358, 0.3692]], "relaxed_in": "BLYP", "starting_structure": "a measured one from the Crystallography Open Database", "before_relaxation": {"space_group": "P-1", "cell": {"a": 6.95, "b": 7.24, "c": 7.51, "alpha": 82.5, "beta": 68, "gamma": 88}, "sites": [["K", "2i", 0.191, 0.3342, 0.3467], ["K", "2i", 0.2627, 0.8816, 0.0627], ["Mo", "2i", 0.255, 0.4122, 0.8045], ["Mo", "2i", 0.328, 0.8496, 0.5528], ["O", "2i", 0.0159, 0.5869, 0.1488], ["O", "2i", 0.1211, 0.9584, 0.7163], ["O", "2i", 0.211, 0.7072, 0.4487], ["O", "2i", 0.3221, 0.2749, 0.9817], ["O", "2i", 0.3384, 0.6463, 0.7686], ["O", "2i", 0.3829, 0.3165, 0.5852], ["O", "2i", 0.4449, 0.0365, 0.355]]}}, "measured": ["Measured at an unlisted temperature: a = 6.950 Å, b = 7.240 Å, c = 7.510 Å, α = 82.50°, β = 68.00° and γ = 88.00° (Kristallografiya 16, 742, 1971; COD 1530332). The relaxed volume is 12.6% larger. In the measured cell, the relaxed fractional coordinates put every atom within 0.19 Å of its measured place."], "notes_on_the_results": {"notes": ["Relaxed K₂Mo₂O₇: space group P-1, 22 atoms in the primitive cell, 17.78 Å³ per atom, 3.24 g/cm³", "Neighbours: K1 has 8 O (7 at 2.76 to 3.18 and 1 at 3.57 Å) [2 more O at 3.81 Å]. K2 has 9 O at 2.74 to 3.48 Å. Mo1 has 4 O at 1.76 to 1.86 Å [MoO₄ tetrahedron]. Mo2 has 6 O (3 at 1.75 to 1.83 and 3 at 2.13 to 2.30 Å) [MoO₆ octahedron, uneven bonds, angles 75 to 104°]. O1 has 1 Mo at 1.76 Å and 2 K at 2.74 and 2.81 Å. O2 has 1 Mo at 1.75 Å and 3 K (1 at 2.96, 1 at 3.05 and 1 at 3.57 Å). O3 and O4 have 1 Mo at 1.76 to 1.77 Å and 3 K at 2.77 to 3.18 Å. O5 has 2 Mo at 1.86 and 2.13 Å (126° apart) and 2 K at 3.00 and 3.10 Å. O6 has 2 Mo at 1.78 and 2.30 Å (142° apart) and 1 K at 2.78 Å. O7 has 2 Mo at 1.83 and 2.30 Å (104° apart) and 3 K (1 at 2.76, 1 at 3.40 and 1 at 3.48 Å). The shortest Mo–Mo distance is 3.27 Å, K–Mo 3.90 Å and K–K 3.92 Å.", "Formation energy: −2.256 eV per atom, from bcc K (space group Im-3m), bcc Mo (space group Im-3m) and O₂ molecules.", "Magnetism: no moments survive from a start with parallel spins.", "Band gap (BLYP): 3.33 eV, indirect, from the zone-boundary point k = (0.5, 0, 0) to the zone-boundary point k = (0.5, 0.5, 0.5). The least direct gap is 3.36 eV, at a point near k = (0.34, 0.41, 0.36). Here k is in the reciprocal axes of the conventional cell."]}, "run_times": {"this_calculation": ["The learned potential PET-MAD, first guess at the structure, which DFT may not use (22 atoms): 13 s on 4 vCPUs (Intel Xeon).", "BLYP single point, 2 runs (22 atoms): 8 s (36 k-points, spin-polarised) and 9 s (120 k-points) on 16 vCPUs.", "BLYP relaxation (22 atoms, 36 k-points, 9 steps): 8 s on 16 vCPUs (AMD EPYC).", "BLYP single point with band energies, 2 runs (22 atoms, 36 k-points): 11 s (bands at 125 k-points) and 28 s (bands at 67 k-points) on 16 vCPUs.", "Together these used 18 vCPU-minutes."]}}